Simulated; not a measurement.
{"formula": "Zn3(PO4)2", "space_group": "P2_1/c", "property": "relaxed structure and formation energy", "method": {"name": "r²SCAN", "program": "dft", "known_error": "On oxides and halides in our tests, it missed measured formation enthalpies by 0.07 eV per atom and volumes by 1% on average. Its competing phases and elements may have used any of our builds. Put on one zero, their energies agreed within 0.13 meV per atom in nine of ten, but about one magnetic run in fifty ended in another state."}, "notes": ["A learned potential took the relaxation's first steps, and DFT finished it. No distortion of lower symmetry was looked for, except any that an order of spins or orbitals brings, so the crystal may be unstable against one.", "The hull is built from a list of measured and predicted phases of these elements, in the same method. Most of those were relaxed by a learned potential and then loosely by DFT, which in a few left the potential's cell as it was.", "A label such as Zn1 counts that element's sites, in the structure's order.", "A crystal with this formula and space group has been made, but this one began from another, predicted structure, and needn't have the same arrangement of atoms.", "The formation energy is relative to hcp Zn, black P (measured enthalpies usually start from red P or else from white P, which lies higher) and O₂ molecules.", "The relaxed crystal is itself among the listed phases, one from the Materials Project.", "The gap in r²SCAN is typically 20 to 30% too narrow, by our tests."], "structure": {"cell": {"a": 4.886, "b": 9.214, "c": 8.071, "beta": 126.95}, "sites": [["Zn", "2a", 0, 0, 0], ["Zn", "4e", 0.1515, 0.1295, 0.6592], ["P", "4e", 0.3402, 0.6837, 0.3392], ["O", "4e", 0.0858, 0.5867, 0.1517], ["O", "4e", 0.2113, 0.6594, 0.8032], ["O", "4e", 0.3114, 0.1786, 0.126], ["O", "4e", 0.381, 0.6213, 0.5314]], "relaxed_in": "r²SCAN", "before_relaxation": {"source": "a calculated one from the Alexandria database", "space_group": "P2_1/c", "cell": {"a": 4.97, "b": 9.331, "c": 8.217, "beta": 126.54}, "sites": [["Zn", "2a", 0, 0, 0], ["Zn", "4e", 0.1526, 0.1305, 0.6584], ["P", "4e", 0.3369, 0.6825, 0.3385], ["O", "4e", 0.0941, 0.5847, 0.1533], ["O", "4e", 0.2039, 0.6622, 0.8004], ["O", "4e", 0.3149, 0.1809, 0.1238], ["O", "4e", 0.373, 0.6203, 0.5275]]}}, "values": {"formation_energy_eV_per_atom": -2.125, "energy_above_hull_meV_per_atom": 8, "cohesive_energy_eV_per_atom": 4.73, "band_gap_eV": 3.78, "gap_is_direct": false, "least_direct_gap_eV": 4.38, "density_g_per_cm3": 4.42, "volume_Å3_per_atom": 11.17, "magnetic_order": "none", "dimensions_of_bonding": 3, "is_polar": false, "nearest_neighbours_Å": {"P–O": 1.53, "Zn–O": 1.99}, "neighbours": {"Zn1": "6 O (4 at 2.05 and 2 at 2.48 Å) [ZnO₆ octahedron, uneven bonds, angles 75 to 105°]", "Zn2": "5 O at 1.99 to 2.15 Å [ZnO₅ square pyramid]", "P": "4 O (1 at 1.53, 1 at 1.54 and 2 at 1.55 Å)", "O1, O3 and O4": "1 P at 1.54 to 1.55 Å and 2 Zn at 2.01 to 2.15 Å", "O2": "1 P at 1.53 Å and 2 Zn at 1.99 and 2.48 Å"}, "shortest_distances_of_other_pairs_Å": {"Zn–Zn": 3.15}, "lowest_mixture_of_other_formulas": [{"formula": "Zn4O(PO4)2", "space_group": "P2_1", "share_of_atoms": 0.577, "formation_energy_eV_per_atom": -2.059, "structure_is_by_analogy": true}, {"formula": "Zn2P2O7", "space_group": "Pbcm", "share_of_atoms": 0.423, "formation_energy_eV_per_atom": -2.188, "structure_is_from": "the Materials Project"}], "energy_above_that_mixture_meV_per_atom": -11}, "measured": ["Measured on Zn3(PO4)2 (monoclinic): density 4 g/cm³ (288 K).", "Measured on Zn3(PO4)2 (monoclinic, C2/c): density 3.83 g/cm³.", "Measured on Zn3(PO4)2 (phase not stated): formation enthalpy -2892 kJ/mol (298 K).", "Measured on Zn3(PO4)2 (phase not stated): formation enthalpy -2892 kJ/mol, or -2.306 eV/atom (298 K).", "Measured on Zn3P2O8 (C2/c): volume 12.80 Å³/atom (diffraction)."], "notes_on_the_results": {"notes": ["Through its 6 O, Zn1 shares corners with 6 Zn (Zn–O–Zn 101 to 123°) and 6 P. Through its 5 O, Zn2 shares an edge with 1 Zn, and corners with 3 Zn (Zn–O–Zn 101 to 123°) and 5 P. Through its 4 O, P shares corners with 8 Zn.", "The crystal lies 8 meV per atom above another structure of this formula, a measured one (COD 1534346) in space group C2/c. That structure has a formation energy of −2.133 eV per atom and 13.0 Å³ per atom, and is listed with 26 atoms in its primitive cell. On its own mesh of k-points, that structure's gap is 4.2 eV in r²SCAN.", "The Zn₂P₂O₇ in the mixture lies 3 meV per atom below a measured form, which is in space group C2/c (COD 2310787).", "No moments survive from a start with parallel spins.", "The band gap is indirect, from the zone-boundary point k = (0.5, 0, 0) to Γ. The least direct gap lies at a point near k = (0, 0, 0.07). Here k is in the reciprocal axes of the conventional cell."]}, "run_times": {"relaxation_and_ground_state": ["The learned potential PET-MAD, first guess at the structure, which DFT may not use (26 atoms): 11 s on 4 vCPUs (Intel Xeon).", "r²SCAN single point, 2 runs (26 atoms): 7 s (36 k-points, spin-polarised) and 14 s (120 k-points) on 16 vCPUs.", "r²SCAN relaxation (26 atoms, 36 k-points, 5 steps): 11 s on 16 vCPUs (Intel Xeon).", "r²SCAN single point with band energies, 3 runs (26 atoms, 36 k-points): from 6 s (bands at 20 k-points) to 29 s (bands at 98 k-points) on 16 vCPUs (Intel Xeon), summing to 46 s.", "Together these used 22 vCPU-minutes."]}}